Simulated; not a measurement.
{"formula": "C10H6Cu2N4", "space_group": "C2/c", "property": "electric field gradients and quadrupole couplings", "method": {"name": "r²SCAN+rVV10", "program": "dft", "known_error": "In our tests on 74 crystals, 83 quadrupole couplings of various elements lay typically 10% from the measured ones, and within 25% four times in five, though small ones can be far off."}, "notes": ["The gradients are for atoms at rest. Vzz is the tensor's principal value of largest size. A coupling is the size of eQVzz/h, for the isotope's tabulated quadrupole moment Q (Stone, IAEA, INDC(NDS)-0833, 2021). A site's number counts its element's sites in the structure's order.", "Our tests had no ²H, and no ¹⁴N in a molecule. Where water or a CH₃, NH₃ or NH₄ group turns, a measured coupling is an average, and can be far smaller.", "The remaining notes are on the crystal's structure and ground state.", "The gap in r²SCAN+rVV10 is typically 20 to 30% too narrow, by our tests."], "structure": {"cell": {"a": 11.923, "b": 10.352, "c": 8.865, "beta": 115.93}, "sites": [["Cu", "8f", 0.1132, 0.0951, 0.4267], ["C", "8f", 0.0476, 0.5, 0.3333], ["C", "8f", 0.0478, 0.2683, 0.8327], ["C", "8f", 0.0879, 0.3779, 0.4086], ["C", "8f", 0.0956, 0.3824, 0.9158], ["C", "8f", 0.1414, 0.0267, 0.6308], ["N", "8f", 0.0445, 0.2677, 0.3315], ["N", "8f", 0.1453, 0.0231, 0.2515], ["H", "8f", 0.0833, 0.1767, 0.8946], ["H", "8f", 0.157, 0.3705, 0.5384], ["H", "8f", 0.1693, 0.3834, 0.043]], "relaxed_in": "r²SCAN+rVV10", "starting_structure": "a measured one from the Crystallography Open Database"}, "values": {"sites": {"Cu": {"Vzz_1e21_V_per_m2": 14.6, "asymmetry": 0.35, "Vzz_axis": "at 87° to its shortest bond (to C)", "isotope": "63Cu", "quadrupole_coupling_size_MHz": 77.6, "highest_NQR_line_MHz": 39.6}, "C1": {"Vzz_1e21_V_per_m2": 2.93, "asymmetry": 0.16}, "C2": {"Vzz_1e21_V_per_m2": 3.77, "asymmetry": 0.12}, "C3": {"Vzz_1e21_V_per_m2": 3.34, "asymmetry": 0.56}, "C4": {"Vzz_1e21_V_per_m2": 3.1, "asymmetry": 0.28}, "C5": {"Vzz_1e21_V_per_m2": -6.21, "asymmetry": 0.11}, "N1": {"Vzz_1e21_V_per_m2": -7.82, "asymmetry": 0.54, "isotope": "14N", "quadrupole_coupling_size_MHz": 3.87, "highest_NQR_line_MHz": 3.42}, "N2": {"Vzz_1e21_V_per_m2": -5.37, "asymmetry": 0.27, "isotope": "14N", "quadrupole_coupling_size_MHz": 2.65, "highest_NQR_line_MHz": 2.17}, "H1": {"Vzz_1e21_V_per_m2": 2.8, "asymmetry": 0.05, "isotope": "2H", "quadrupole_coupling_size_MHz": 0.194, "highest_NQR_line_MHz": 0.148}, "H2": {"Vzz_1e21_V_per_m2": 2.71, "asymmetry": 0.07, "isotope": "2H", "quadrupole_coupling_size_MHz": 0.187, "highest_NQR_line_MHz": 0.143}, "H3": {"Vzz_1e21_V_per_m2": 2.8, "asymmetry": 0.06, "isotope": "2H", "quadrupole_coupling_size_MHz": 0.193, "highest_NQR_line_MHz": 0.148}}}, "ground_state": {"method": "r²SCAN+rVV10", "program": "dft", "energy_above_hull_meV_per_atom": 284, "magnetic_order": "none"}, "notes_on_the_results": {"notes": ["By Löwdin's projections, Cu's d orbitals hold 9.65 electrons, and dxy + dx²−y² − (dxz + dyz)/2 − dz² is −0.11, with z along the axis of Vzz. These counts move charge from anions to cations, so they compare only between sites with like neighbours, and to about 0.03 electron. A positive imbalance makes Vzz more positive, but uneven p orbitals, which aren't counted, often outweigh it.", "The remaining notes are on the crystal's structure and ground state.", "Its volume ends 6% smaller than in the measured structure from which it began. The calculation leaves out thermal and zero-point expansion."]}, "run_times": {"this_property": ["r²SCAN+rVV10 single point with electric field gradients (44 atoms, 100 k-points): 23 s on 16 vCPUs (AMD EPYC).", "r²SCAN+rVV10 single point (44 atoms, 100 k-points): 54 s on 16 vCPUs (AMD EPYC).", "Together these used 21 vCPU-minutes."]}}